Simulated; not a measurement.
{"title": "Later ligand exchange, on hydroxylated α-Al₂O₃(0001), with 15.3 bridging OH per nm²: first InMe₃ binds at O–H and loses Me as CH₄; and in this step the grafted group loses Me as CH₄ to another O–H", "sort": "later ligand exchange", "process": "Steps of this sort occur in a precursor's half-cycle of atomic layer deposition. These molecules and this surface are one of many combinations that were calculated for comparison, and need not be a working process.", "equation": "O–H* + O–InMe₂* → (O)₂InMe* + CH₄", "notation": "A star marks what is bound to the surface. The atoms before a grafted atom count the surface's hydrogens that its ligands have taken, and it may be bonded to more. Me is methyl.", "surface": "hydroxylated α-Al₂O₃(0001), with 15.3 bridging OH per nm², carrying the product of O–H* + InMe₃ → O–InMe₂* + CH₄. Its In atom is bonded to one O and one OH of the face's own", "molecules": ["InMe₃, trimethylindium (TMIn)", "CH₄, methane"], "series": [{"series": "on several surfaces: first InMe₃ binds at X–H and loses Me as CH₄; and in this step the grafted group loses Me as CH₄ to another X–H", "what_changes": "the surface", "here": "hydroxylated α-Al₂O₃(0001), with 15.3 bridging OH per nm²"}, {"series": "on hydroxylated α-Al₂O₃(0001), with 15.3 bridging OH per nm²: first MMe₃ binds at O–H and loses Me as CH₄; and in this step the grafted group loses Me as CH₄ to another O–H", "what_changes": "the central atom M", "here": "In"}, {"series": "on hydroxylated α-Al₂O₃(0001), with 15.3 bridging OH per nm²: InMe₃ loses one Me after another, the first as it arrives from the gas", "what_changes": "the number of ligands already lost", "here": 1}], "method": {"slab": "The slab was cut from the bulk crystal, with 4 Al–O₃–Al layers, of which the lowest is held. Each outer Al was replaced by three H. Its back is bare and relaxed. The cell has r²SCAN+rVV10's own lattice constants. For this record DFT relaxed all but the 35 held atoms of the slab's 162 (Al₄₉InC₂H₂₆O₈₄), in a periodic cell of 12.58 by 12.58 Å at 120° (1.37 nm²) that is 22.5 Å high.", "dft": "Plane-wave PAW DFT in our DFT code, with a cutoff of 540 eV (around which the plane waves fade out), the Γ point alone, Gaussian smearing of 0.01 eV and a dipole correction. Each gas is one molecule in a box, at the same cutoff. Structures were converged on r²SCAN+rVV10's own forces, to 0.03 eV/Å unless a doubt says otherwise, by our optimiser, in which a learned potential only chooses the next point. Each energy is then a single point with a search for lower electronic states, magnetic ones included. The values in HSE06-D3(BJ), rev-vdW-DF2, RPBE and ωB97M-V are such single points on r²SCAN+rVV10's structures, and not those methods' own minima or saddles. RPBE has no dispersion term, so can put a state that dispersion binds, as it does a large adsorbed molecule, far too high.", "search": "Paths were searched with the potential PET-MAD (PET-MAD-S 1.6, learned from r²SCAN without spin), with D3(BJ) added. From 18 choices of reacting atoms it relaxed 215 poses with the bonds half made, tried to climb from 32 of them to saddles, and drove the bonds from 20 other starts, and found 49 paths, repeats included. The choices were of these sorts: at an OH bonded to two Al and one In, with that group's own hydrogen; at an OH bonded to two Al, with that group's own hydrogen; at an OH bonded to two Al and one In, with the proton of a neighbour, an OH bonded to two Al; at an OH bonded to two Al, with the proton of a neighbour, an OH bonded to two Al. A second learned potential made 177 further searches for saddles. The path that is given began as the second potential's proposal. 8 of the lowest paths were then tried in DFT. The record gives one that runs downhill from the gas if there is one, and otherwise the lowest, preferring those without side reactions. Each saddle has a negative curvature in DFT, and was followed down on both sides. A lower path, or another reaction altogether, may exist.", "zero_point_terms": "They are harmonic, from the vibrations of 16 atoms at and around the reacting bonds, with all the others held. Each is for r²SCAN+rVV10's own states, and needn't suit a method whose value is between others."}, "known_errors": ["This sort of step missed our check against measurements. Against 4 measured apparent activation energies, of silanes with silica's OH and of water with Al–CH₃, with zero-point terms added, r²SCAN+rVV10 was off by 0.27 eV on average (31% of their mean size), and too low in 2. On the same structures the error was 0.26 eV (30%) in HSE06-D3(BJ), 0.28 eV (33%) in rev-vdW-DF2, 0.48 eV (56%) in RPBE. Of 5 differences over 0.3 eV between those cases, r²SCAN+rVV10 had the right sign in 3, and was off by 0.45 eV (55%) on average. One reference was measured in supercritical CO₂, and one is our slope through two measured rates. No barrier of a metal precursor, or on a nitride, was checked. As a rough test of energies, one molecule's ligand exchanges in r²SCAN+rVV10 released this share of a whole cycle's measured heat, which includes the film's condensation: 72% for Al₂O₃.", "In 97 random steps of this kind, searched with one potential, a second search with twice the tries found a path more than 0.1 eV lower, or one with no barrier, in 16, where barriers averaged 0.9 eV. Three slower ones hadn't ended, and neither search can find a mechanism that wasn't among its routes.", "On our structures, mostly of non-metals, VASP's single points repeated 133 of r²SCAN+rVV10's barriers to 0.008 eV on average (1% of their mean size), and 159 reaction energies to 0.012 eV (1%). A finer k-mesh moved such values by under 0.01 eV on average (under 1%), and by 0.17 eV at most.", "Energies are electronic ones, extrapolated to no smearing, with no zero-point, thermal or entropy terms and no spin–orbit coupling. They hold for this slab and coverage, and the slab's size wasn't varied for this case."], "reacting_bonds": {"site_and_mechanism": "at an OH bonded to two Al, with that group's own hydrogen", "bonds_to_form": ["H147–C155", "In154–O132"], "bonds_to_break": ["O132–H147", "In154–C155"]}, "outcome": "One saddle was found on the path.", "values": [{"quantity": "barrier", "definition": "The energy of the saddle less that of the surface before the step. The path itself starts 0.30 eV above the latter, and no barrier between those two was calculated.", "eV": {"r²SCAN+rVV10": 0.9, "HSE06-D3(BJ)": 0.96, "rev-vdW-DF2": 0.96, "RPBE": 1.13, "ωB97M-V": 1.1}, "agreement": "The slab's 4 methods with dispersion span 0.20 eV, or 22% of r²SCAN+rVV10's value.", "zero_point_term_to_add_eV": {"r²SCAN+rVV10": -0.14}}, {"quantity": "reverse barrier", "definition": "The energy of the saddle less that of the path's end.", "eV": {"r²SCAN+rVV10": 1.55, "HSE06-D3(BJ)": 1.59, "rev-vdW-DF2": 1.54, "RPBE": 1.71, "ωB97M-V": 1.69}, "agreement": "The slab's 4 methods with dispersion span 0.15 eV, or 10% of r²SCAN+rVV10's value.", "zero_point_term_to_add_eV": {"r²SCAN+rVV10": -0.14}}, {"quantity": "reaction energy", "definition": "The energy of the products apart less that of the surface before the step. It's negative where the step releases energy. The surface after was relaxed from this path's end, and may not be in its lowest form.", "eV": {"r²SCAN+rVV10": -0.45, "HSE06-D3(BJ)": -0.41, "rev-vdW-DF2": -0.41, "RPBE": -0.69, "ωB97M-V": -0.38}, "agreement": "The slab's 4 methods with dispersion agree on the sign, and span 0.07 eV, or 16% of r²SCAN+rVV10's value. RPBE, without dispersion, has the same sign as r²SCAN+rVV10.", "zero_point_term_to_add_eV": {"r²SCAN+rVV10": -0.05}}, {"quantity": "reaction energy before anything leaves", "definition": "The energy of the path's end less that of the surface before the step.", "eV": {"r²SCAN+rVV10": -0.65, "HSE06-D3(BJ)": -0.63, "rev-vdW-DF2": -0.58, "RPBE": -0.59, "ωB97M-V": -0.59}, "agreement": "The slab's 4 methods with dispersion agree on the sign, and span 0.07 eV, or 11% of r²SCAN+rVV10's value. RPBE, without dispersion, has the same sign as r²SCAN+rVV10.", "zero_point_term_to_add_eV": {"r²SCAN+rVV10": 0.0}}, {"quantity": "desorption energy of what leaves", "definition": "The energy of the products apart less that of the path's end. It includes the surface's relaxation afterwards, and no barrier to it was searched for.", "eV": {"r²SCAN+rVV10": 0.2, "HSE06-D3(BJ)": 0.22, "rev-vdW-DF2": 0.17, "RPBE": -0.11, "ωB97M-V": 0.21}, "agreement": "The slab's 4 methods with dispersion agree on the sign, and span 0.05 eV, or 25% of r²SCAN+rVV10's value. RPBE, without dispersion, has the opposite sign to r²SCAN+rVV10.", "zero_point_term_to_add_eV": {"r²SCAN+rVV10": -0.05}}], "rate_constants": {"about": "log₁₀ of rates in s⁻¹ over one saddle at one site, by harmonic transition-state theory. Each takes its method's energies, and r²SCAN+rVV10's quantum vibrations of the atoms that the zero-point terms cover, with those under 50 cm⁻¹ raised to that. The spread is that of the methods with dispersion. It isn't the whole error, since tunnelling, other paths, anharmonic motion and the other atoms' entropy are left out. None is given where a barrier is too low for the theory, or from a molecule that the method binds by under 3kT. They haven't been checked against measurements, and aren't rates of growth or etching.", "tables": [{"of": "From the surface before the step over the saddle.", "rates": [{"celsius": 100, "log10_per_second": {"r²SCAN+rVV10": 2.3, "HSE06-D3(BJ)": 1.4, "rev-vdW-DF2": 1.5, "RPBE": -0.8, "ωB97M-V": -0.4}, "spread_in_decades": 2.7}, {"celsius": 200, "log10_per_second": {"r²SCAN+rVV10": 4.6, "HSE06-D3(BJ)": 3.9, "rev-vdW-DF2": 3.9, "RPBE": 2.1, "ωB97M-V": 2.4}, "spread_in_decades": 2.2}, {"celsius": 300, "log10_per_second": {"r²SCAN+rVV10": 6.0, "HSE06-D3(BJ)": 5.4, "rev-vdW-DF2": 5.5, "RPBE": 4.0, "ωB97M-V": 4.2}, "spread_in_decades": 1.8}, {"celsius": 400, "log10_per_second": {"r²SCAN+rVV10": 7.0, "HSE06-D3(BJ)": 6.6, "rev-vdW-DF2": 6.6, "RPBE": 5.3, "ωB97M-V": 5.5}, "spread_in_decades": 1.5}]}, {"of": "Backwards from the path's end over the saddle. The molecule can desorb instead, so this doesn't rank gases by how readily they react.", "rates": [{"celsius": 100, "log10_per_second": {"r²SCAN+rVV10": -7.4, "HSE06-D3(BJ)": -8.0, "rev-vdW-DF2": -7.3, "RPBE": null, "ωB97M-V": -9.3}, "spread_in_decades": 2.0}, {"celsius": 200, "log10_per_second": {"r²SCAN+rVV10": -3.4, "HSE06-D3(BJ)": -3.8, "rev-vdW-DF2": null, "RPBE": null, "ωB97M-V": -4.9}}, {"celsius": 300, "log10_per_second": {"r²SCAN+rVV10": -0.8, "HSE06-D3(BJ)": -1.1, "rev-vdW-DF2": null, "RPBE": null, "ωB97M-V": -2.0}}]}]}, "notes": ["A separate search over sites and conformers found no product of this equation alone that lies more than 0.05 eV below this path's."], "states": {"about": "All of these are r²SCAN+rVV10's, unless a key names another method. An atom's number is its place in the cell, and a bonded neighbour is any atom within about 1.3 times the sum of the covalent radii, which at a saddle can be a mere contact. Energies count from the surface before the step, with any arriving gas far away. An imaginary wavenumber is from DFT's curvature along a direction that the optimiser's model gave, so its size is a lower limit. Stiff vibrations are the harmonic ones above 1300 cm⁻¹, of the atoms around the reacting bonds alone. A slab's gap and edges are those of the whole thin slab at its k-points, surface states and underside included, so they aren't the material's own. Where a molecule has no bound empty level, its LUMO is a state of its box. The dipole is the whole cell's, and is positive where its positive end is on top.", "in_order": [{"state": "the surface before the step", "is": "a minimum", "energy_eV": 0.0, "lengths_Å": {"H147–C155": 3.23, "In154–O132": 3.81, "O132–H147": 0.97, "In154–C155": 2.17}, "bonded_neighbours_Å": {"O132": "H147 0.97, Al106 1.82, Al104 1.92", "H147": "O132 0.97", "In154": "O121 2.06, O128 2.28, C155 2.17, C159 2.20", "C155": "H156 1.09, H158 1.09, H157 1.09, In154 2.17"}, "bader_charges_e": {"O132": -1.5, "H147": 0.62, "In154": 1.51, "C155": -0.37}, "gap_eV": {"r²SCAN+rVV10": 4.59, "HSE06-D3(BJ)": 5.23}, "band_edges_from_the_vacuum_eV": {"r²SCAN+rVV10": {"highest_filled": -5.5, "lowest_empty": -0.9}, "HSE06-D3(BJ)": {"highest_filled": -6.16, "lowest_empty": -0.93}}, "dipole_e_Å": 0.66}, {"state": "the path's start", "is": "a minimum", "energy_eV": 0.3, "lengths_Å": {"H147–C155": 2.73, "In154–O132": 2.39, "O132–H147": 0.97, "In154–C155": 2.25}, "other_bonds_since_the_reactants": "O113–In154 formed, and O128–In154 parted"}, {"state": "the saddle", "is": "a saddle", "energy_eV": 0.9, "lengths_Å": {"H147–C155": 1.57, "In154–O132": 2.21, "O132–H147": 1.13, "In154–C155": 2.64}, "angles_deg": {"O132–H147–C155": 164, "In154–C155–H147": 55, "H147–O132–In154": 74, "C155–In154–O132": 66}, "imaginary_wavenumber_per_cm": 758, "bonded_neighbours_Å": {"O132": "H147 1.13, Al106 1.82, Al104 1.96, In154 2.21", "H147": "O132 1.13, In154 2.17", "In154": "O121 2.00, O113 2.20, O132 2.21, C159 2.15, C155 2.64, H147 2.17", "C155": "H157 1.10, H156 1.10, H158 1.10, In154 2.64"}, "bader_charges_e": {"O132": -1.49, "H147": 0.51, "In154": 1.7, "C155": -0.45}, "gap_eV": {"r²SCAN+rVV10": 4.27, "HSE06-D3(BJ)": 4.8}, "dipole_e_Å": 0.43, "other_bonds_since_the_reactants": "O113–In154 formed, and O128–In154 parted"}, {"state": "the path's end", "is": "a minimum", "energy_eV": -0.65, "lengths_Å": {"H147–C155": 1.09, "In154–O132": 2.03, "O132–H147": 2.6, "In154–C155": 4.17}, "bonded_neighbours_Å": {"O132": "Al106 1.78, Al104 1.86, In154 2.03", "H147": "C155 1.09", "In154": "O121 2.01, O132 2.03, O113 2.15, C159 2.14", "C155": "H157 1.09, H158 1.09, H147 1.09, H156 1.09"}, "bader_charges_e": {"O132": -1.56, "H147": 0.03, "In154": 1.7, "C155": -0.02}, "gap_eV": {"r²SCAN+rVV10": 4.62, "HSE06-D3(BJ)": 5.37}, "dipole_e_Å": 0.72, "other_bonds_since_the_reactants": "O113–In154 formed, and O128–In154 parted"}, {"state": "the surface after the step", "is": "a minimum", "lengths_Å": {"In154–O132": 2.03}, "stiff_vibrations_per_cm": [1458, 1461, 3041, 3130, 3135, 3611], "bonded_neighbours_Å": {"O132": "Al106 1.78, Al104 1.86, In154 2.03", "In154": "O121 2.01, O132 2.03, O113 2.15, C159 2.14"}, "bader_charges_e": {"O132": -1.56, "In154": 1.7}, "gap_eV": {"r²SCAN+rVV10": 4.61, "HSE06-D3(BJ)": 5.37}, "band_edges_from_the_vacuum_eV": {"r²SCAN+rVV10": {"highest_filled": -5.44, "lowest_empty": -0.82}, "HSE06-D3(BJ)": {"highest_filled": -6.24, "lowest_empty": -0.86}}, "dipole_e_Å": 0.72, "other_bonds_since_the_reactants": "O113–In154 formed, and O128–In154 parted"}, {"state": "the leaving gas", "is": "a molecule of CH₄", "lengths_Å": {"H147–C155": 1.09}, "bonded_neighbours_Å": {"H147": "C155 1.09", "C155": "H158 1.09, H147 1.09, H156 1.09, H157 1.09"}, "bader_charges_e": {"H147": 0.0, "C155": 0.02}, "homo_lumo_gap_eV": {"r²SCAN+rVV10": 9.74, "HSE06-D3(BJ)": 10.18}}]}, "structures": {"about": "Positions in Å of the reacting groups and the atoms that hold them, with the vacuum along +z. The slab is periodic in its plane, so two bonded atoms may be printed a cell apart. The minima and saddles are r²SCAN+rVV10's.", "the path's start": "Al104 -1.80 2.09 11.37; Al106 0.04 -0.03 11.71; O113 2.49 2.02 12.62; O121 0.61 4.32 12.61; O132 -0.41 1.48 12.70; H147 -0.99 1.11 13.38; In154 0.82 2.96 14.12; C155 -1.03 2.95 15.39; H156 -1.59 3.88 15.36; H157 -0.66 2.84 16.42; H158 -1.73 2.12 15.25; C159 2.54 2.80 15.47", "the saddle": "Al104 -1.79 2.07 11.38; Al106 0.01 0.00 11.74; O113 2.56 2.02 12.66; O121 0.59 4.34 12.63; O132 -0.42 1.52 12.66; H147 -0.88 1.57 13.69; In154 0.90 2.80 13.88; C155 -1.25 1.97 15.16; H156 -1.23 2.93 15.69; H157 -0.71 1.26 15.81; H158 -2.30 1.65 15.21; C159 1.98 2.72 15.73", "the path's end": "Al104 -1.77 2.05 11.42; Al106 -0.01 0.02 11.76; O113 2.59 2.03 12.70; O121 0.60 4.34 12.63; O132 -0.48 1.50 12.63; H147 -1.37 0.55 14.88; In154 0.79 2.66 13.71; C155 -2.10 0.39 15.67; H156 -2.69 1.29 15.82; H157 -1.59 0.14 16.60; H158 -2.76 -0.43 15.38; C159 1.03 2.49 15.83"}, "run_times": ["search for the lowest product with the learned potential PET-MAD and D3(BJ), 2 runs (162 to 167 atoms): 347 to 542 s each on 16 vCPUs (AMD EPYC).", "first guesses at the step's saddles with the learned potential PET-MAD and D3(BJ), 2 runs (162 to 167 atoms): 689 to 781 s each on 16 vCPUs (AMD EPYC).", "relaxations with a learned potential, and not DFT, 2 runs (157 to 162 atoms): 13 to 38 s each on one shared H100.", "checks of the proposed structures with the learned potential PET-MAD and D3(BJ), 3 runs (162 to 167 atoms): 47 to 132 s each on 8 vCPUs (AMD EPYC, Intel Xeon).", "r²SCAN+rVV10 relaxation in our DFT code, with the learned potential PET-MAD choosing the steps, 9 runs (154 to 162 atoms): 35 to 119 s each on 16 vCPUs (AMD EPYC, Intel Xeon).", "r²SCAN+rVV10 single point in our DFT code, with a search for lower electronic states, 14 runs (154 to 162 atoms): 46 to 282 s each on 16 vCPUs (AMD EPYC, Intel Xeon, Intel Xeon 6975P-C).", "r²SCAN+rVV10 relaxation of a molecule in our DFT code, with the learned potential PET-MAD choosing the steps, 3 runs (5 to 13 atoms): 16 to 21 s each on 8 vCPUs (AMD EPYC, Intel Xeon).", "r²SCAN+rVV10 single point of a molecule in our DFT code, with a search for lower electronic states, 3 runs (5 to 13 atoms): 17 to 24 s each on 8 vCPUs (AMD EPYC, Intel Xeon).", "search for the step's paths with the learned potential PET-MAD and D3(BJ) (162 atoms): 5,339 s on 16 vCPUs (Intel Xeon).", "searches for saddles and their ends with a learned potential, and not DFT, 3 runs (162 atoms): 29 to 225 s each on one shared H100.", "turning groups about their bonds, with no energies: 3 s on 4 vCPUs (AMD EPYC).", "r²SCAN+rVV10 search for saddles and their ends in our DFT code, with the learned potential PET-MAD choosing the steps (162 atoms): 2,476 s on 16 vCPUs (AMD EPYC).", "rev-vdW-DF2 single point of a molecule in our DFT code, with a search for lower electronic states (5 atoms): 19 s on 8 vCPUs (AMD EPYC).", "RPBE single point of a molecule in our DFT code, with a search for lower electronic states (5 atoms): 10 s on 8 vCPUs (AMD EPYC).", "HSE06-D3(BJ) single point of a molecule in our DFT code, with a search for lower electronic states (5 atoms): 17 s on 8 vCPUs (AMD EPYC).", "ωB97M-V single point of a molecule in our DFT code, with a search for lower electronic states (5 atoms): 50 s on 8 vCPUs (AMD EPYC).", "rev-vdW-DF2 single point in our DFT code, with a search for lower electronic states (162 atoms): 80 s on 16 vCPUs (Intel Xeon).", "RPBE single point in our DFT code, with a search for lower electronic states (162 atoms): 50 s on 16 vCPUs (Intel Xeon).", "HSE06-D3(BJ) single point in our DFT code, with a search for lower electronic states (162 atoms): 23 s on one H100.", "ωB97M-V single point in our DFT code, with a search for lower electronic states (162 atoms): 39 s on one H100.", "rev-vdW-DF2 single points on 3 structures in our DFT code, with a search for lower electronic states (162 atoms): 138 s on 16 vCPUs (Intel Xeon).", "RPBE single points on 3 structures in our DFT code, with a search for lower electronic states (162 atoms): 357 s on 16 vCPUs (Intel Xeon).", "HSE06-D3(BJ) single points on 3 structures in our DFT code, with a search for lower electronic states (162 atoms): 53 s on one H100.", "ωB97M-V single points on 3 structures in our DFT code, with a search for lower electronic states (162 atoms): 69 s on one H100.", "r²SCAN+rVV10 force constants by finite differences in our DFT code, 4 runs (157 to 162 atoms): 674 to 1,299 s each on 16 vCPUs (AMD EPYC).", "r²SCAN+rVV10 force constants by finite differences in our DFT code (5 atoms): 90 s on 8 vCPUs (AMD EPYC)."]}